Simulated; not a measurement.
{"formula": "KSnBi", "space_group": "P6_3mc", "property": "relaxed structure and formation energy", "method": {"name": "r²SCAN+rVV10", "program": "our DFT code"}, "notes": ["A learned potential took the relaxation's first steps, and DFT finished it. No distortion of lower symmetry was looked for, except any that an order of spins or orbitals brings, so the crystal may be unstable against one.", "The hull is built from a list of measured and predicted phases of these elements, in the same method. Most of those were relaxed by a learned potential and then loosely by DFT, which in a few left the potential's cell as it was.", "Without spin–orbit coupling, which lowers free atoms of Tl, Pb, Bi and Po, the cohesive energy is too high.", "The formation energy is relative to bcc K, grey Sn and rhombohedral Bi.", "Without spin–orbit coupling, the gap in r²SCAN+rVV10 of a compound of Pb, Bi or Po can be far wider than the real one, as it is in PbTe and Bi₂Te₃.", "With spin–orbit coupling a gap in r²SCAN+rVV10 is usually too narrow, so it needn't be nearer the real one than the gap without."], "caution": "Some of these results are doubtful; see the notes after them.", "structure": {"cell": {"a": 4.489, "c": 12.977}, "sites": [["K", "2b", "1/3", "2/3", 0], ["Sn", "2a", 0, 0, 0.1946], ["Bi", "2b", "1/3", "2/3", 0.3083]], "relaxed_in": "r²SCAN+rVV10", "before_relaxation": {"source": "a calculated one from the Alexandria database", "space_group": "P6_3mc", "cell": {"a": 4.558, "c": 13.257}, "sites": [["K", "2b", "1/3", "2/3", 0], ["Sn", "2a", 0, 0, 0.1944], ["Bi", "2b", "1/3", "2/3", 0.307]]}}, "values": {"formation_energy_eV_per_atom": -0.348, "energy_above_hull_meV_per_atom": 0, "cohesive_energy_eV_per_atom": 2.66, "band_gap_eV": 0.12, "gap_is_direct": false, "least_direct_gap_eV": 0.22, "density_g_per_cm3": 5.38, "volume_Å3_per_atom": 37.75, "magnetic_order": "none", "formation_energy_with_spin_orbit_eV_per_atom": -0.336, "band_gap_with_spin_orbit_eV": 0.0, "states_at_fermi_level_with_spin_orbit_per_eV_per_atom": null, "dimensions_of_bonding": 3, "is_polar": true, "nearest_neighbours_Å": {"Sn–Bi": 2.98, "K–Bi": 3.59}, "neighbours": {"K": "4 Bi (3 at 3.59 and 1 at 4.00 Å), 3 Sn at 3.62 Å and 6 K at 4.49 Å", "Sn": "3 Bi at 2.98 Å and 3 K at 3.62 Å", "Bi": "3 Sn at 2.98 Å and 3 K at 3.59 Å [1 more K at 4.00 Å]"}, "lowest_mixture_of_other_formulas": [{"formula": "KBi2", "space_group": "Fd-3m", "share_of_atoms": 0.397, "formation_energy_eV_per_atom": -0.358, "structure_is_from": "the Materials Project"}, {"formula": "K6Sn25", "space_group": "P4_332", "share_of_atoms": 0.328, "formation_energy_eV_per_atom": -0.175, "structure_is_from": "the Materials Project"}, {"formula": "K2SnBi", "space_group": "Pbcm", "share_of_atoms": 0.275, "formation_energy_eV_per_atom": -0.458, "structure_is_from": "the Materials Project"}], "energy_above_that_mixture_meV_per_atom": -22}, "notes_on_the_results": {"notes": ["The values with spin–orbit coupling rest on a further run, with no atom moved. All the others leave it out. In our tests on six compounds, our DFT code and VASP differed by 0.01 eV per atom on average in the coupling's effect on the formation energy. Its states at the Fermi level have no value with spin–orbit coupling, since the mesh of k-points doesn't resolve so few.", "With a gap as narrow as this crystal's, r²SCAN+rVV10 can put the wrong valley lowest, as it does in Ge.", "Another structure of this formula, one built by analogy with a form of KPbBi, in space group Imm2, lies 23 meV per atom above the crystal.", "The relaxed crystal is itself among the listed phases, one built by analogy with a form of KSnSb.", "No moments survive from a start with parallel spins.", "The band gap is indirect, from a point near k = (0.04, 0.03, 0) to Γ. At their nearest, the two edges' k-points lie 0.09 Å⁻¹ apart. The least direct gap lies at a point near k = (0.03, 0.01, 0). Here k is in the reciprocal axes of the conventional cell.", "With spin–orbit coupling any gap is at most 0.04 eV."], "on_the_method": {"known_error": "On compounds with a large volume per atom in our tests, it missed measured formation enthalpies by 0.06 eV per atom and volumes by 1.7% on average. Its competing phases and elements may have used any of our builds. Put on one zero, their energies agreed within 0.13 meV per atom in nine of ten, but about one magnetic run in fifty ended in another state."}}, "run_times": {"relaxation_and_ground_state": ["The learned potential PET-MAD, first guess at the structure, which DFT may not use (6 atoms): 18 s on 4 vCPUs (Intel Xeon).", "Our DFT code, r²SCAN+rVV10 single point, 4 runs (6 atoms): from 8 s (72 k-points, light settings) to 13 s (72 k-points, spin-polarised, light settings) on 4 vCPUs (Intel Xeon), summing to 41 s.", "Our DFT code, r²SCAN+rVV10 relaxation (6 atoms, 147 k-points, 7 steps): 27 s on 4 vCPUs (Intel Xeon).", "Our DFT code, r²SCAN+rVV10 relaxation (6 atoms, 243 k-points, 6 steps): 8 s on 16 vCPUs (Intel Xeon).", "Our DFT code, r²SCAN+rVV10 single point with band energies, 4 runs (6 atoms, 147 k-points): from 10 s (bands at 13 k-points) to 11 s (bands at 14 k-points) on 4 vCPUs, summing to 43 s.", "Our DFT code, r²SCAN+rVV10+SOC single point with band energies (6 atoms, 72 k-points, bands at 10 k-points): 10 s on 16 vCPUs (Intel Xeon).", "Our DFT code, r²SCAN+rVV10+SOC single point with density of states (6 atoms, 147 k-points, 1,176-point k-mesh for the density of states): 20 s on 16 vCPUs (Intel Xeon).", "Together these used 19 vCPU-minutes."]}}